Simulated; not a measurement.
{"material": "amorphous Nd₀.₅Zn₀.₅O₀.₉₁N₀.₂₃ on monolayer WSe₂", "family": "amorphous insulators on monolayer channels", "design": {"channel": "WSe2", "host": "Zn", "guest": "Nd", "share": 0.5, "nitrogen": 0.2}, "what": "one periodic stack of amorphous Nd₀.₅Zn₀.₅O₀.₉₁N₀.₂₃ and monolayer WSe₂, with two interfaces", "formula": "Nd31W12Zn31H8N15O59Se24", "method": "A stack is periodic, with one perfect trigonal prismatic sheet of 12 formula units between the two faces of a film of the insulator. The film was melted and quenched alone by the learned potential PET-MAD, with every mass set to 25 u, and four hydrogens on each face, which extra anions balance (two H₂O in an oxide). Restraints kept it within 21 Å, the anions apart, and each hydrogen on an anion near its face. That potential, with D3's dispersion, laid the sheet on the film and set the stack's height. Then r²SCAN+rVV10 relaxed its atoms for up to about eight steps at Γ, and r²SCAN at one other k-point lined up the sheet and the film's middle by the potentials at their atoms. The insulator's edges are medians over 5 cells of the glass alone, which PET-MAD quenched and r²SCAN relaxed. They are from PBE0 with 1/ε∞ of exact exchange, in one snapshot of PET-MAD's zero-point and 300 K vibrations. The sheet is cut from the 2H crystal, as r²SCAN+rVV10 relaxes that. Its edges are the free sheet's in HSE06, each moved as spin–orbit coupling moves r²SCAN's. The code is our DFT code, but for the crystal, the spin–orbit shifts and the glass's ε∞, which are VASP's.", "check_against_measurements": {"summary": "This method failed its check, against 20 barriers for holes by photoemission on MoS₂ and WS₂ of one or more layers. A change of insulator was 1.31 eV off (root mean square), where 0.5 was allowed and predicting no change gives 1.28. The values were 1.0 eV off, and the worst, one each of TiO₂ and ZnO, 2.5 eV. Three changes of channel on silica were 0.95 eV off, against 0.57. Six conduction edges by internal photoemission were from 0.4 eV too low to 1.4 eV too high. These figures are from before hydrogen was tethered to the anions in the melt. The channel's gap, which the barrier for electrons subtracts, is unchecked, as are the density, the permittivity and the bonds.", "properties": {}}, "known_limit": "Where our DFT code holds a lanthanide's 4f shell in the core, it uses pslibrary's PAW files with an added f projector. That projector was set by agreement with VASP, so a repeat in VASP isn't wholly independent.", "caveats": ["The barriers rest on the dipoles of the film's faces, which the potential and the assumed amount of hydrogen set, and the standard errors leave that out. The potential feels no long-range field, and nothing keeps a film unpolarised. So a stack's barriers are for the film's middle, between faces whose own can differ by 2 eV. An insulator that is grown on a sheet may meet it quite differently, and its screening of the sheet's gap isn't included.", "A stack has a gap if r²SCAN gives it over 0.3 eV at its one k-point. The others are averaged in, and the mean is unsound if they are the majority.", "The learned potential treated Nd as La. DFT has Nd with its 4f shell in the core, so the edges leave out any 4f levels.", "By our own rule, a cell is partly crystallised if its cations' strongest Bragg peak is over half a perfect crystal's. Glassy ones have 0.15 to 0.4 of it, and some lie between.", "The hybrid's gaps of these glasses can miss those of real films by about 2 eV either way. Silica's is 9.9 eV against a measured 8.9 (Afanas'ev and Stesmans, 2000).", "The quick quench leaves defects in some films, such as molecules of water, or silicon with under four anions."], "this_stack": {"electron_barrier_ev": 1.644, "hole_barrier_ev": -0.266, "r2scan_gap_at_one_k_point_ev": 0.379}, "mean_of_all_stacks": {"electron_barrier_ev": 1.519, "hole_barrier_ev": -0.146, "percent_with_a_gap": 81.25}, "partly_crystallised": false, "strongest_bragg_peak_of_the_cations": 0.177, "closest_pair_across_without_hydrogen": {"atoms": "Se–Zn", "angstrom": 3.05}, "hydrogens_on_no_anion": 0, "oxygens_with_two_or_more_hydrogens": 0, "quench_ps": 15.3, "structure_from_learned_potential": {"lattice_angstrom": [[11.424, 0.0, 0.0], [-5.712, 9.894, 0.0], [0.0, 0.0, 26.795]], "sites_fractional": [["W", 0.1927, 0.6659, 0.0567], ["Se", 0.8581, 0.331, 0.9943], ["Se", 0.8584, 0.3344, 0.1194], ["W", 0.3588, 0.0011, 0.0575], ["Se", 0.0256, 0.6669, 0.9951], ["Se", 0.025, 0.6656, 0.1172], ["W", 0.192, 0.1665, 0.057], ["Se", 0.8585, 0.834, 0.9938], ["Se", 0.8558, 0.8309, 0.1178], ["W", 0.3596, 0.5003, 0.0565], ["Se", 0.0251, 0.1659, 0.9958], ["Se", 0.0259, 0.1667, 0.1195], ["W", 0.5257, 0.8328, 0.057], ["Se", 0.1911, 0.498, 0.9955], ["Se", 0.1928, 0.4996, 0.119], ["W", 0.5233, 0.3312, 0.0553], ["Se", 0.1929, 0.0006, 0.9954], ["Se", 0.1907, 0.9997, 0.1195], ["W", 0.69, 0.667, 0.0553], ["Se", 0.3567, 0.3325, 0.9936], ["Se", 0.3593, 0.3336, 0.1185], ["W", 0.8592, 0.9999, 0.0573], ["Se", 0.5238, 0.6673, 0.9935], ["Se", 0.5252, 0.6664, 0.1185], ["W", 0.6921, 0.1677, 0.0574], ["Se", 0.3592, 0.8343, 0.9952], ["Se", 0.3583, 0.8328, 0.1186], ["W", 0.8579, 0.4978, 0.0558], ["Se", 0.5252, 0.1645, 0.9943], ["Se", 0.525, 0.1682, 0.1194], ["W", 0.0246, 0.8342, 0.0567], ["Se", 0.6911, 0.499, 0.9933], ["Se", 0.6906, 0.4997, 0.1154], ["W", 0.0238, 0.3325, 0.0573], ["Se", 0.6932, 0.0002, 0.9962], ["Se", 0.6922, 0.0003, 0.1195], ["N", 0.3997, 0.0609, 0.4787], ["Zn", 0.3312, 0.6247, 0.4952], ["Zn", 0.0483, 0.2376, 0.3066], ["O", 0.594, 0.4481, 0.5482], ["Zn", 0.4976, 0.0817, 0.8444], ["Zn", 0.0619, 0.9908, 0.5733], ["Nd", 0.9688, 0.175, 0.6526], ["Nd", 0.7269, 0.6026, 0.7259], ["Zn", 0.8315, 0.8534, 0.6359], ["N", 0.6194, 0.0327, 0.8801], ["Nd", 0.8726, 0.8279, 0.4705], ["O", 0.0214, 0.1411, 0.5691], ["N", 0.3445, 0.0954, 0.8579], ["Zn", 0.8332, 0.6116, 0.2973], ["Nd", 0.7988, 0.1187, 0.5468], ["N", 0.0658, 0.8712, 0.5243], ["Zn", 0.0397, 0.7961, 0.6716], ["O", 0.0638, 0.5316, 0.2414], ["O", 0.5806, 0.8667, 0.4092], ["N", 0.0184, 0.9402, 0.6439], ["O", 0.7164, 0.2995, 0.2543], ["N", 0.2899, 0.2555, 0.5064], ["N", 0.9872, 0.2486, 0.8683], ["O", 0.0723, 0.6775, 0.623], ["O", 0.1833, 0.4315, 0.3034], ["O", 0.8292, 0.2589, 0.6258], ["Nd", 0.3674, 0.396, 0.3266], ["O", 0.9084, 0.2732, 0.3417], ["Zn", 0.2995, 0.7034, 0.788], ["Nd", 0.3601, 0.736, 0.3873], ["N", 0.7614, 0.7741, 0.788], ["O", 0.184, 0.5039, 0.7868], ["Nd", 0.5993, 0.4267, 0.2279], ["O", 0.0222, 0.3433, 0.4986], ["Zn", 0.3231, 0.1145, 0.5348], ["O", 0.4359, 0.2138, 0.7255], ["O", 0.6375, 0.519, 0.3121], ["O", 0.2972, 0.9865, 0.3658], ["Nd", 0.9195, 0.8853, 0.2369], ["Nd", 0.65, 0.3323, 0.3497], ["Zn", 0.9992, 0.4462, 0.3068], ["O", 0.3351, 0.5284, 0.5552], ["N", 0.1003, 0.0113, 0.7591], ["O", 0.1336, 0.5939, 0.8856], ["O", 0.1336, 0.6895, 0.4256], ["Nd", 0.9305, 0.4667, 0.6774], ["Zn", 0.4411, 0.0484, 0.731], ["O", 0.2657, 0.7572, 0.314], ["Zn", 0.8026, 0.1822, 0.8795], ["O", 0.3706, 0.5664, 0.4376], ["Zn", 0.9559, 0.587, 0.2139], ["O", 0.6783, 0.2426, 0.5401], ["Zn", 0.1321, 0.8616, 0.7616], ["O", 0.1848, 0.7707, 0.8079], ["Zn", 0.5813, 0.1971, 0.4767], ["N", 0.0331, 0.961, 0.879], ["Nd", 0.4633, 0.3432, 0.8008], ["O", 0.2547, 0.9108, 0.7006], ["O", 0.8978, 0.3487, 0.7515], ["O", 0.7257, 0.2974, 0.4308], ["O", 0.4535, 0.5258, 0.2374], ["O", 0.4188, 0.7349, 0.6554], ["O", 0.4644, 0.3379, 0.3964], ["O", 0.7204, 0.6524, 0.4197], ["O", 0.9087, 0.8082, 0.3188], ["N", 0.4845, 0.7743, 0.7783], ["Zn", 0.1547, 0.7831, 0.4888], ["O", 0.109, 0.4379, 0.6468], ["Nd", 0.3258, 0.5047, 0.6939], ["Zn", 0.0017, 0.1016, 0.8864], ["O", 0.8169, 0.987, 0.3485], ["O", 0.7092, 0.8388, 0.2598], ["Nd", 0.7551, 0.1008, 0.3995], ["Nd", 0.0905, 0.7902, 0.3538], ["O", 0.8578, 0.059, 0.7267], ["Nd", 0.2516, 0.4567, 0.8671], ["O", 0.9087, 0.534, 0.3446], ["Nd", 0.545, 0.7395, 0.5851], ["Nd", 0.5283, 0.5024, 0.4656], ["Zn", 0.6014, 0.4986, 0.6188], ["O", 0.1624, 0.2749, 0.7051], ["O", 0.5266, 0.0268, 0.6646], ["O", 0.4845, 0.9119, 0.2378], ["O", 0.4054, 0.3922, 0.6348], ["Zn", 0.9919, 0.0081, 0.3567], ["Zn", 0.3535, 0.3652, 0.5665], ["O", 0.4969, 0.513, 0.7431], ["Zn", 0.1771, 0.0792, 0.8252], ["Zn", 0.8793, 0.8093, 0.844], ["Zn", 0.7084, 0.2662, 0.7762], ["Nd", 0.0304, 0.2468, 0.7782], ["O", 0.4679, 0.522, 0.8499], ["O", 0.2332, 0.2784, 0.8213], ["N", 0.9357, 0.5496, 0.5184], ["Nd", 0.2441, 0.1306, 0.6821], ["O", 0.9721, 0.667, 0.727], ["O", 0.8204, 0.0115, 0.4732], ["Zn", 0.7542, 0.4415, 0.5355], ["O", 0.6417, 0.72, 0.5102], ["N", 0.2773, 0.7378, 0.5292], ["Nd", 0.5941, 0.2253, 0.6236], ["O", 0.954, 0.1034, 0.255], ["O", 0.671, 0.6833, 0.6431], ["Zn", 0.5751, 0.9196, 0.8229], ["Nd", 0.7354, 0.0522, 0.2705], ["O", 0.1578, 0.1822, 0.3499], ["O", 0.7838, 0.3401, 0.858], ["Nd", 0.1104, 0.5078, 0.5677], ["O", 0.5756, 0.9329, 0.5353], ["Zn", 0.5627, 0.6668, 0.8023], ["Nd", 0.27, 0.1242, 0.422], ["Zn", 0.9084, 0.9315, 0.7578], ["O", 0.9361, 0.6803, 0.8622], ["O", 0.1502, 0.9017, 0.2594], ["O", 0.4406, 0.6415, 0.3297], ["Nd", 0.6218, 0.9239, 0.7096], ["O", 0.4576, 0.2583, 0.286], ["O", 0.7234, 0.4499, 0.653], ["O", 0.7457, 0.9573, 0.6195], ["Nd", 0.967, 0.5402, 0.8125], ["Nd", 0.1464, 0.8363, 0.8875], ["Zn", 0.6248, 0.8591, 0.4762], ["O", 0.7039, 0.4345, 0.7775], ["N", 0.5814, 0.0752, 0.7777], ["O", 0.3542, 0.0819, 0.6025], ["Zn", 0.4134, 0.9205, 0.5085], ["Nd", 0.3187, 0.8606, 0.626], ["Nd", 0.3021, 0.631, 0.2572], ["N", 0.8222, 0.6255, 0.2247], ["O", 0.0416, 0.931, 0.4112], ["Nd", 0.3925, 0.0262, 0.2902], ["Zn", 0.9963, 0.7062, 0.5624], ["Nd", 0.6749, 0.7449, 0.3449], ["Nd", 0.9584, 0.4669, 0.441], ["O", 0.6033, 0.0954, 0.3345], ["Zn", 0.1243, 0.2559, 0.5096], ["H", 0.4894, 0.9163, 0.2019], ["H", 0.153, 0.8285, 0.2425], ["H", 0.5304, 0.6154, 0.2443], ["H", 0.8065, 0.3459, 0.2404], ["H", 0.7291, 0.3643, 0.878], ["H", 0.0797, 0.5456, 0.9141], ["H", 0.3503, 0.1354, 0.8926], ["H", 0.5913, 0.9833, 0.9131]]}, "structure_after_r2scan": {"lattice_angstrom": [[11.424, 0.0, 0.0], [-5.712, 9.894, 0.0], [0.0, 0.0, 26.795]], "sites_fractional": [["W", 0.2344, 0.6557, 0.0557], ["Se", 0.9006, 0.3225, 0.993], ["Se", 0.9003, 0.3219, 0.1188], ["W", 0.4002, 0.9884, 0.0559], ["Se", 0.0662, 0.6563, 0.9944], ["Se", 0.0668, 0.6556, 0.118], ["W", 0.2331, 0.1552, 0.056], ["Se", 0.9004, 0.8224, 0.9928], ["Se", 0.8999, 0.823, 0.119], ["W", 0.4009, 0.4892, 0.0561], ["Se", 0.0671, 0.1551, 0.9934], ["Se", 0.0672, 0.1553, 0.1188], ["W", 0.5675, 0.8215, 0.056], ["Se", 0.2339, 0.4882, 0.9935], ["Se", 0.2336, 0.4888, 0.1184], ["W", 0.5663, 0.3208, 0.0552], ["Se", 0.233, 0.9885, 0.9934], ["Se", 0.2341, 0.9893, 0.1187], ["W", 0.7341, 0.6563, 0.0563], ["Se", 0.3998, 0.3222, 0.9933], ["Se", 0.4008, 0.3223, 0.1182], ["W", 0.9016, 0.9888, 0.0558], ["Se", 0.5677, 0.6554, 0.9934], ["Se", 0.5672, 0.6554, 0.1188], ["W", 0.7345, 0.1565, 0.0557], ["Se", 0.4007, 0.8219, 0.9932], ["Se", 0.4006, 0.8217, 0.1181], ["W", 0.8987, 0.4875, 0.0561], ["Se", 0.5669, 0.1549, 0.993], ["Se", 0.5671, 0.1551, 0.1181], ["W", 0.0658, 0.8236, 0.0564], ["Se", 0.7334, 0.4891, 0.9932], ["Se", 0.7316, 0.4872, 0.1178], ["W", 0.0663, 0.3214, 0.0561], ["Se", 0.735, 0.9888, 0.9937], ["Se", 0.7341, 0.9894, 0.1183], ["N", 0.3858, 0.0717, 0.4804], ["Zn", 0.3237, 0.6463, 0.4968], ["Zn", 0.0384, 0.2458, 0.3067], ["O", 0.5757, 0.4616, 0.5454], ["Zn", 0.5013, 0.0819, 0.8424], ["Zn", 0.0398, 0.9931, 0.5714], ["Nd", 0.955, 0.1766, 0.6513], ["Nd", 0.7182, 0.5948, 0.724], ["Zn", 0.8237, 0.8535, 0.6374], ["N", 0.6265, 0.0349, 0.878], ["Nd", 0.8552, 0.8547, 0.4696], ["O", 0.9864, 0.136, 0.5679], ["N", 0.3434, 0.0888, 0.8548], ["Zn", 0.8212, 0.6263, 0.301], ["Nd", 0.7592, 0.108, 0.5544], ["N", 0.0224, 0.8598, 0.5238], ["Zn", 0.0311, 0.7928, 0.6693], ["O", 0.0529, 0.5353, 0.2428], ["O", 0.5609, 0.8809, 0.4096], ["N", 0.011, 0.9415, 0.6432], ["O", 0.7003, 0.3182, 0.2565], ["N", 0.2653, 0.2517, 0.5076], ["N", 0.9977, 0.2442, 0.8665], ["O", 0.0633, 0.674, 0.6229], ["O", 0.1671, 0.4408, 0.3095], ["O", 0.8008, 0.246, 0.6312], ["Nd", 0.3573, 0.4034, 0.3295], ["O", 0.8833, 0.2669, 0.337], ["Zn", 0.3029, 0.7052, 0.7828], ["Nd", 0.3424, 0.7419, 0.3896], ["N", 0.7595, 0.7605, 0.7866], ["O", 0.1834, 0.5004, 0.78], ["Nd", 0.5889, 0.4431, 0.2331], ["O", 0.0256, 0.3658, 0.4969], ["Zn", 0.3119, 0.1234, 0.5383], ["O", 0.4376, 0.2099, 0.7157], ["O", 0.6244, 0.534, 0.3128], ["O", 0.2863, 0.9922, 0.371], ["Nd", 0.9023, 0.8948, 0.2439], ["Nd", 0.6417, 0.3453, 0.3512], ["Zn", 0.9866, 0.452, 0.3112], ["O", 0.3337, 0.5452, 0.5539], ["N", 0.0901, 0.0049, 0.7586], ["O", 0.1376, 0.5872, 0.8813], ["O", 0.1177, 0.695, 0.4261], ["Nd", 0.9178, 0.4613, 0.6729], ["Zn", 0.4302, 0.0386, 0.73], ["O", 0.2485, 0.7679, 0.3163], ["Zn", 0.8119, 0.1806, 0.8759], ["O", 0.3677, 0.5866, 0.4397], ["Zn", 0.9478, 0.6003, 0.2228], ["O", 0.6496, 0.239, 0.5466], ["Zn", 0.1191, 0.8529, 0.759], ["O", 0.1804, 0.7628, 0.8033], ["Zn", 0.5685, 0.2083, 0.4797], ["N", 0.0326, 0.9486, 0.88], ["Nd", 0.4589, 0.3373, 0.7936], ["O", 0.2421, 0.9047, 0.6994], ["O", 0.9006, 0.3477, 0.747], ["O", 0.7142, 0.3041, 0.4321], ["O", 0.4308, 0.527, 0.2398], ["O", 0.4023, 0.7239, 0.6546], ["O", 0.456, 0.3534, 0.3982], ["O", 0.7106, 0.6741, 0.4199], ["O", 0.8937, 0.8182, 0.3232], ["N", 0.4874, 0.7707, 0.7768], ["Zn", 0.1274, 0.7865, 0.49], ["O", 0.09, 0.4273, 0.6431], ["Nd", 0.3127, 0.496, 0.6904], ["Zn", 0.0056, 0.0925, 0.8826], ["O", 0.8036, 0.9959, 0.3531], ["O", 0.6936, 0.8513, 0.2642], ["Nd", 0.7334, 0.1101, 0.4018], ["Nd", 0.0795, 0.8045, 0.3581], ["O", 0.8493, 0.0548, 0.726], ["Nd", 0.2485, 0.4505, 0.8562], ["O", 0.8922, 0.5386, 0.3457], ["Nd", 0.5388, 0.7346, 0.5875], ["Nd", 0.5236, 0.5248, 0.4656], ["Zn", 0.59, 0.4994, 0.6181], ["O", 0.1499, 0.2649, 0.7008], ["O", 0.5131, 0.015, 0.6637], ["O", 0.4846, 0.9448, 0.2431], ["O", 0.395, 0.3998, 0.6324], ["Zn", 0.9832, 0.0242, 0.3591], ["Zn", 0.3439, 0.376, 0.5633], ["O", 0.4874, 0.5047, 0.7395], ["Zn", 0.177, 0.0734, 0.823], ["Zn", 0.8789, 0.7974, 0.8423], ["Zn", 0.7107, 0.2618, 0.773], ["Nd", 0.0262, 0.2388, 0.7732], ["O", 0.4661, 0.5085, 0.8472], ["O", 0.2305, 0.2715, 0.8124], ["N", 0.9161, 0.5408, 0.5247], ["Nd", 0.2276, 0.1175, 0.6817], ["O", 0.9606, 0.6573, 0.7258], ["O", 0.7917, 0.0293, 0.4758], ["Zn", 0.7327, 0.4379, 0.5418], ["O", 0.6341, 0.7372, 0.51], ["N", 0.2523, 0.7462, 0.5307], ["Nd", 0.5715, 0.2203, 0.6325], ["O", 0.9414, 0.1142, 0.2546], ["O", 0.6628, 0.6834, 0.6463], ["Zn", 0.5792, 0.9201, 0.82], ["Nd", 0.7275, 0.0688, 0.2777], ["O", 0.1527, 0.1949, 0.3501], ["O", 0.8029, 0.3419, 0.8517], ["Nd", 0.1041, 0.517, 0.5661], ["O", 0.5441, 0.9219, 0.5424], ["Zn", 0.56, 0.6579, 0.8003], ["Nd", 0.2633, 0.1374, 0.4243], ["Zn", 0.8964, 0.9235, 0.7556], ["O", 0.9369, 0.6688, 0.8608], ["O", 0.1373, 0.924, 0.2664], ["O", 0.4248, 0.6477, 0.3323], ["Nd", 0.6139, 0.9209, 0.7071], ["O", 0.4473, 0.2706, 0.289], ["O", 0.715, 0.4531, 0.65], ["O", 0.7297, 0.9517, 0.6217], ["Nd", 0.9703, 0.5389, 0.8044], ["Nd", 0.1467, 0.8203, 0.8817], ["Zn", 0.5989, 0.8684, 0.4782], ["O", 0.698, 0.4268, 0.7752], ["N", 0.5772, 0.0712, 0.7753], ["O", 0.34, 0.0796, 0.605], ["Zn", 0.3916, 0.9266, 0.5097], ["Nd", 0.3106, 0.8554, 0.6249], ["Nd", 0.2851, 0.6347, 0.2645], ["N", 0.8154, 0.6422, 0.2258], ["O", 0.0355, 0.9493, 0.4135], ["Nd", 0.3809, 0.0393, 0.2962], ["Zn", 0.9717, 0.7022, 0.5644], ["Nd", 0.6584, 0.7581, 0.3473], ["Nd", 0.943, 0.4741, 0.4476], ["O", 0.5896, 0.1146, 0.3381], ["Zn", 0.1012, 0.2552, 0.5115], ["H", 0.485, 0.9385, 0.2073], ["H", 0.1404, 0.8527, 0.2481], ["H", 0.5068, 0.6163, 0.2481], ["H", 0.7934, 0.3603, 0.2457], ["H", 0.7417, 0.3673, 0.8663], ["H", 0.0705, 0.5279, 0.9051], ["H", 0.3449, 0.1267, 0.8896], ["H", 0.5999, 0.9831, 0.9108]]}, "definitions": "The barrier for holes is the channel's valence edge less the insulator's, and that for electrons is the insulator's conduction edge less the channel's. By our own rule, the glass's valence edge passes over one filled level for every 20 anions, which in oxides usually puts it 0.2 to 0.7 eV under the highest, and with nitrogen can put it further. Its conduction edge passes over up to as many empty levels that are spread over fewer than ten atoms.", "run_times": ["r²SCAN and HSE06 on the channel in our DFT code, 2 runs (3 to 12 atoms): 24 to 45 s each on 16 vCPUs (AMD EPYC, Intel Xeon).", "melt, quench and vibrations of the glass with PET-MAD, 6 runs (111 atoms): 987 to 1,291 s each on 4 vCPUs (Intel Xeon).", "r²SCAN relaxation of the glass in our DFT code, with no result: 482 s on 16 vCPUs (AMD EPYC).", "r²SCAN relaxation of the glass in our DFT code, 5 runs (111 atoms): 195 to 603 s each on 16 vCPUs (AMD EPYC).", "levels of the glass in our DFT code, once with HSE06 and twice with dielectric-dependent PBE0, 5 runs (111 atoms): 433 to 662 s each on 16 vCPUs (AMD EPYC, Intel Xeon).", "melt and quench of the film with PET-MAD, 16 runs (144 atoms): 1,011 to 2,957 s each on 4 vCPUs (AMD EPYC, Intel Xeon).", "relaxation of the sheet on the film with PET-MAD and D3, 16 runs (180 atoms): 258 to 596 s each on 4 vCPUs (AMD EPYC, Intel Xeon).", "r²SCAN+rVV10 relaxation of the stack in our DFT code, 16 runs (180 atoms): 125 to 251 s each on 16 vCPUs (AMD EPYC)."]}